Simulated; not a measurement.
{"formula": "Li3Mn2Cl8", "space_group": "C2/m", "property": "magnetic ordering temperature, exchange couplings and magnons", "method": {"name": "r²SCAN linear response, with a classical Monte Carlo", "program": "The DFT code and UppASD 6.0.2"}, "notes": ["The spins are turned slightly, with all the electrons free to relax, and the energy is mapped on E = −Σ J e·e over pairs of unit vectors, so a positive J favours parallel spins.", "The response leaves out the U with which the crystal was relaxed.", "The Curie–Weiss temperature is much rougher than an ordering temperature, and can have the wrong sign where couplings compete.", "A coupling's neighbours are the number of such pairs that an atom of its first site has, on average.", "The remaining notes are on the crystal's structure and ground state.", "r²SCAN+U can choose the wrong magnetic order, or give one to a crystal that really has none."], "caution": "Some of these results are doubtful; see the notes after them.", "values": {"curie_temperature_K": 89, "mean_field_temperature_K": 109, "curie_weiss_temperature_K": 109, "model_keeps_the_order": true, "magnon_bandwidth_meV": 22, "spin_wave_stiffness_meV_Å2": 84, "exchange_stiffness_pJ_per_m": 1.1, "mean_spins_with_what_they_induce_μB": {"Mn": 4.5}, "chief_couplings": [{"pair": "Mn–Mn", "distance_Å": 3.67, "neighbours": 2, "J_meV": 3.04}, {"pair": "Mn–Mn", "distance_Å": 6.13, "neighbours": 1, "J_meV": 0.35}, {"pair": "Mn–Mn", "distance_Å": 6.18, "neighbours": 1, "J_meV": 0.52}, {"pair": "Mn–Mn", "distance_Å": 6.24, "neighbours": 2, "J_meV": 0.21}, {"pair": "Mn–Mn", "distance_Å": 7.17, "neighbours": 4, "J_meV": 3.28}, {"pair": "Mn–Mn", "distance_Å": 7.17, "neighbours": 2, "J_meV": 1.43}, {"pair": "Mn–Mn", "distance_Å": 7.31, "neighbours": 2, "J_meV": 1.24}, {"pair": "Mn–Mn", "distance_Å": 7.31, "neighbours": 1, "J_meV": 0.19}, {"pair": "Mn–Mn", "distance_Å": 7.34, "neighbours": 2, "J_meV": 0.75}]}, "structure": {"cell": {"a": 12.306, "b": 7.345, "c": 6.242, "beta": 106.62}, "sites": [["Li", "2a", 0, 0, 0], ["Li", "4h", 0, 0.2567, 0.5], ["Mn", "4i", 0.2521, 0, 0.5078], ["Cl", "4i", 0.1228, 0, 0.7295], ["Cl", "4i", 0.3748, 0, 0.2824], ["Cl", "8j", 0.1312, 0.2424, 0.2606]], "relaxed_in": "r²SCAN+U (U = 1.7 eV on Mn)", "starting_structure": "a calculated one from the Alexandria database"}, "ground_state": {"method": "r²SCAN+U", "program": "dft", "energy_above_hull_meV_per_atom": 43, "magnetic_order": "ferromagnetic"}, "notes_on_the_results": {"notes": ["An oxide or a halide without a gap is often a false metal, whose couplings can be far from the real crystal's.", "In this calculation it is a metal.", "All of one atom's couplings add up to: Mn +28.2 meV. The model fades them out between 12 and 24 Å, and each sum is of the faded ones, though the chief couplings are given whole.", "In the model this order is stable against every small turn, so no spiral, canting or other order lies lower.", "The magnons are from linear spin-wave theory without anisotropy. Their stiffness is the geometric mean of three principal values that run from 51 to 130 meV Å². The higher magnons would be broadened by the electrons' spin flips.", "The response is on a k-mesh of 336 points, with a smearing of 0.1 eV.", "A metal's distant couplings converge slowly. In our test on 142 metals of up to 16 atoms, by the force theorem, a k-mesh 1.5 times as fine, with the couplings faded out by 36 Å, changed the mean-field temperature by a median 1%. It changed those stiffnesses and magnon speeds that we would give as values by a median 3%, and one in ten by over 14%, and it reversed the order's stability against small turns in 9 of the metals.", "The remaining notes are on the crystal's structure and ground state.", "The crystal comes out as a metal with its U, which suits insulators: a U favours moments, and an order of charges or orbitals that would open a gap can be missed."]}, "run_times": {"this_property": ["r²SCAN single point (13 atoms, 60 k-points, spin-polarised, light settings): 20 s on 4 vCPUs (Intel Xeon).", "r²SCAN single point with exchange couplings (13 atoms, 336 k-points, spin-polarised): 7.9 min on 8 vCPUs (Intel Xeon).", "UppASD, classical Heisenberg Monte Carlo temperature scan with the model's ground state and spin waves (2 spins and 425 couplings per cell, supercells of some thousands of spins): 2.1 min on 2 vCPUs (AMD EPYC).", "Together these used 69 vCPU-minutes."]}}